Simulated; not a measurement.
{"material": "CoSb on 6H-SiC(0001)", "family": "contacts to silicon carbide", "design": {"semiconductor": "6H-SiC", "face": "(0001)", "contact": "CoSb"}, "method": "Our DFT code. The contact is strained by up to 7% to fit the semiconductor's face, in up to eight orientations. For each, the learned potential PET-MAD searches where the two crystals end and how their outer atoms lie. Cells are ranked by its interface energy plus its energy for straining 1 nm of the contact. The lowest four, of those within 0.4 J/m² of the lowest, are relaxed in r²SCAN with PAW at 480 eV. Each alternates semiconductor and contact, with no vacuum and two interfaces, which are searched separately. Unless the face is polar, its barrier is the mean of the two. The electrostatic potential in the semiconductor's middle places the bulk's HSE06 band edges against r²SCAN's Fermi level, and the result is the mean over the cells. A cell's k-mesh is shifted to leave out the zone's centre and its other high-symmetry points, so that r²SCAN's narrow gap holds the Fermi level back less. VASP supplied the edges' small steps from the k-mesh to the true extrema, and the valence edge's rise by spin–orbit coupling.", "check_against_measurements": {"summary": "This method failed its comparison with measurements on such contacts. Against 8 published barriers of cleanly laid or reacted contacts on bare 6H-SiC, it was 0.39 eV off (root mean square), and 0.18 eV too high on average. Seven more, on oxygen-covered 3C-SiC, were 0.71 eV too low. Over all 15, the difference between two contacts was 0.51 eV off, which is worse than the 0.41 eV of predicting none, and had the right sign in only 12 of 23 pairs that differ by 0.2 eV or more. Most compounds, and interface energies, are unchecked. The calculated gaps are 0.11 to 0.14 eV under the measured ones in Hara's thesis (Kyoto University). So these values are this method's, and aren't known to be a real contact's.", "properties": {}}, "no_result": "1 of its 1 cells gave no result, as their electrons didn't reach self-consistency, their distances or energies were impossible, or their runs were lost.", "run_times": ["structure search with the learned potential PET-MAD (172 atoms): 1,063 s on 16 vCPUs (AMD EPYC).", "r²SCAN relaxation in our DFT code (172 atoms): 4,398 s on 16 vCPUs (Intel Xeon).", "a step, with no result: 16,932 s on 16 vCPUs (Intel Xeon)."]}